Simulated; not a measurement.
{"formula": "C14H16O3", "space_group": "P2_1/m", "property": "refractive index and optical absorption", "method": {"name": "r²SCAN+rVV10 by independent particles, moved to HSE06's gap, without excitons, local fields, phonons or spin–orbit coupling", "program": "dft", "known_error": "In our tests on three crystals of molecules or rare-gas atoms the refractive index was 6 to 9% too high, partly because their relaxed cells are denser than the measured ones."}, "notes": ["Local fields, which are strong in a molecule or a molecular ion, would lower the index most along its bonds, and can halve the birefringence, though they hardly changed a carbonate's.", "The onsets rest on HSE06's gap, which is too narrow in such crystals, and leave out excitons, which lower a real edge and so take back much of that error, or reverse it. In our two tests, that gap lay 0.3 and 0.4 eV above the measured edge of absorption.", "Coordinates of k are in the reciprocal axes of the conventional cell.", "The remaining notes are on the crystal's structure and ground state.", "In a crystal of molecules, the gap in r²SCAN+rVV10 was typically 35 to 45% narrower than by G₀W₀ in our tests."], "values": {"refractive_index_at_long_wavelengths": 1.81, "electronic_permittivity": 3.35, "refractive_index_at_589_nm": 1.93, "refractive_index_at_589_nm_by_polarisation": {"along b": 1.56, "nearly perpendicular to the bc plane": 1.82, "at 10° from c": 2.43}, "birefringence_at_long_wavelengths": 0.591, "birefringence_at_589_nm": 0.871, "abbe_number": 6.1, "onset_of_direct_absorption_at_1_per_μm_eV": 2.91, "onset_above_band_gap_eV": 0.08, "onset_of_direct_absorption_at_10_per_μm_eV": 3.14, "direct_absorption_at_589_nm_per_μm": 0, "efficiency_of_an_ideal_solar_cell_0.5_μm_thick_by_direct_absorption_percent": 4.8}, "structure": {"cell": {"a": 6.44, "b": 6.536, "c": 13.557, "beta": 97.91}, "sites": [["C", "2e", 0.0571, 0.25, 0.1644], ["C", "2e", 0.0753, 0.25, 0.5943], ["C", "2e", 0.0748, 0.25, 0.2735], ["C", "2e", 0.0915, 0.25, 0.495], ["C", "2e", 0.1353, 0.25, 0.761], ["C", "2e", 0.2143, 0.25, 0.0054], ["C", "2e", 0.2613, 0.25, 0.1186], ["C", "2e", 0.6956, 0.25, 0.5668], ["C", "2e", 0.7101, 0.25, 0.4648], ["C", "2e", 0.8826, 0.25, 0.63], ["C", "2e", 0.903, 0.25, 0.4278], ["C", "2e", 0.9044, 0.25, 0.3214], ["C", "4f", 0.3889, 0.0575, 0.1522], ["H", "2e", 0.231, 0.25, 0.315], ["H", "2e", 0.243, 0.25, 0.4692], ["H", "2e", 0.3625, 0.25, 0.9745], ["H", "2e", 0.5469, 0.25, 0.5956], ["H", "2e", 0.5678, 0.25, 0.4116], ["H", "2e", 0.752, 0.25, 0.2754], ["H", "4f", 0.1256, 0.1141, 0.9784], ["H", "4f", 0.1793, 0.1113, 0.8036], ["H", "4f", 0.304, 0.5803, 0.1248], ["H", "4f", 0.4248, 0.0448, 0.2331], ["H", "4f", 0.4634, 0.5641, 0.8789], ["O", "2e", 0.2334, 0.25, 0.6721], ["O", "2e", 0.8854, 0.25, 0.1119], ["O", "2e", 0.9127, 0.25, 0.7308]], "relaxed_in": "r²SCAN+rVV10", "starting_structure": "a measured one from the Crystallography Open Database"}, "ground_state": {"method": "r²SCAN+rVV10", "program": "dft", "energy_above_hull_meV_per_atom": 194, "magnetic_order": "none"}, "notes_on_the_results": {"notes": ["Every transition is moved up by 0.74 eV, which makes the least direct gap 2.87 eV, as in HSE06. The band gap in HSE06 is 2.83 eV, and without phonons nothing is absorbed between the two.", "The transition across r²SCAN+rVV10's least direct gap, at the zone-boundary point k = (0.5, 0, −0.5), is forbidden or nearly so: its Kane energy 2|p|²/m is under 0.01 eV. The first transition at that point whose mean Kane energy is 1 eV or more lies 0.32 eV higher.", "Some polarisation reaches 1 per μm at 2.87 eV, and at 3.20 eV all of them do, a spread of 0.33 eV. The first polarisation lies along b and the last nearly perpendicular to the bc plane, 90° apart.", "Up to 10 eV, the mean ε₂, smoothed by 0.1 eV, has 8 peaks, of which the lowest in energy and the most prominent are 9.8 at 3.2 eV, 1.1 at 4.5 eV, 2.4 at 5.8 eV and 1.3 at 6.5 eV.", "The mean indices, the absorption, its onsets and the efficiency are from n and k averaged over the three principal polarisations, whose permittivities are the eigenvalues of the complex tensor. The electronic permittivity is the mean of those eigenvalues in the static limit, and so needn't be the mean index squared.", "Sunlight (AM1.5G) offers 2.9 mA/cm² above the band gap of 2.83 eV, of which a film 500 nm thick on a mirror, with no reflection at its front, absorbs 2.1. With only the radiative loss of a perfect absorber with that gap, a film's efficiency would be 4.8%.", "At photon energies where a polarisation has a negative ε₁ and an ε₂ under 0.05, it reflects light and hardly absorbs it, so its k counts as zero in the absorption, the onsets and the efficiency. Part of the solar current comes from photon energies at which a polarisation has a negative ε₁, and a flat face would reflect over 90% of its light. Leaving those k out would lower the efficiency from 4.8 to 4.0%."]}, "run_times": {"this_property": ["HSE06 single point with band energies (66 atoms, 18 k-points, bands at 7 k-points): 38 s on 32 vCPUs (Intel Xeon).", "r²SCAN+rVV10 single point with independent-particle optics (66 atoms, 32 k-points, 16-point k-mesh for the optics, 236 bands, k·p interpolation between the k-points): 74 s on 16 vCPUs (Intel Xeon).", "r²SCAN+rVV10 single point with independent-particle optics (66 atoms, 32 k-points, 1 k-point for the optics, 83 empty bands): 55 s on 16 vCPUs (Intel Xeon).", "Together these used 55 vCPU-minutes."]}}